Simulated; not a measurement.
{"formula": "Hf6FeP2", "space_group": "P-62m", "property": "magnetic ground state among collinear orders", "method": {"name": "r²SCAN", "program": "dft", "known_error": "On metals of V to Ni other than oxides and halides in our tests, it told rightly whether a magnet has a net moment or is an antiferromagnet in 82 of 96, made strong magnets' net moments 14% too large on average, and gave moments to 13 of 22 that have no magnetic order. Its competing phases and elements may have used any of our builds. Put on one zero, their energies agreed within 0.13 meV per atom in nine of ten, but about one magnetic run in fifty ended in another state."}, "notes": ["The moments are spins alone, and a site's is that within a sphere whose radius is about 0.4 of its atom's shortest bond.", "A label such as Hf2 counts that element's sites, in the structure's order.", "The values with spin–orbit coupling rest on a further run, with no atom moved and the spins started along c. All the others leave it out.", "r²SCAN puts the magnetic metals Cr, Fe and Co too low in energy beside many of their compounds, so one that has been made can seem unstable, most of all where that element is among its competing phases.", "Plain r²SCAN's moments in the antiferromagnetic metals that we tested were about right where the measured ones are large, but 1 to 2 μB too high where those are about 2 μB or less. Plain r²SCAN also gives moments, small or large, to many metals that have no magnetic order."], "caution": "Some of these results are doubtful; see the notes after them.", "structure": {"cell": {"a": 7.294, "c": 3.504}, "sites": [["Hf", "3f", 0.4131, 0, 0], ["Hf", "3g", 0.7492, 0, 0.5], ["Fe", "1a", 0, 0, 0], ["P", "2d", "1/3", "2/3", 0.5]], "relaxed_in": "r²SCAN", "starting_structure": "a calculated one from the Alexandria database"}, "values": {"magnetic_order": "antiferromagnetic", "kind_of_order_is_decided_in_this_method": true, "net_moment_μB_per_formula_unit": 0.0, "site_moments_μB": {"Hf2": [0.05, -0.05, 0.02, -0.02], "Fe": [1.33, -1.33]}, "with_spin_orbit": {"sizes_of_spin_moments_μB": {"Fe": 1.32}}, "without_it_on_the_same_k_points": {"sizes_of_spin_moments_μB": {"Fe": 1.33}}, "list_of_orders": [{"order": "parallel spins", "energy_meV_per_magnetic_atom": 0}, {"order": "the ground state's order (spins opposed in none of the Fe–Fe pairs at 3.51 Å and 2/3 at 7.29 Å)", "energy_meV_per_magnetic_atom": 4.1}, {"order": "spins opposed in half of the Fe–Fe pairs at 3.51 Å and none at 7.29 Å", "energy_meV_per_magnetic_atom": 19.8}, {"order": "spins opposed in half of the Fe–Fe pairs at 3.51 Å and 2/3 at 7.29 Å", "energy_meV_per_magnetic_atom": 30}, {"order": "spins opposed in all of the Fe–Fe pairs at 3.51 Å and 2/3 at 7.29 Å", "energy_meV_per_magnetic_atom": 39}]}, "ground_state": {"method": "r²SCAN", "program": "dft", "energy_above_hull_meV_per_atom": 85}, "notes_on_the_results": {"notes": ["By their coarse meshes of k-points, the list's energies can be several meV off.", "Spins are parallel out to 7.01 Å, and opposed in 2/3 of the Fe–Fe pairs at 7.29 Å and in 2/3 at 8.09 Å. The spins form alternating (100) layers, 6.3 Å apart.", "This is the lowest state found from 11 collinear starts. The list's distances and energies, per Fe, are from rougher runs with fewer k-points, on the structure relaxed from parallel spins. With the two compared states relaxed and with the full k-points, this state lies 10.3 meV per Fe below parallel spins. The list leaves out further states, from +43 up.", "In its magnetic order, a distortion shifts atoms by up to 0.04 Å, which is averaged out in the structure that is given."]}}